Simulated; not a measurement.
{"formula": "CaMg4Zn2", "space_group": "P4_2/mnm", "property": "orbital make-up of the electronic states", "method": {"name": "r²SCAN, with Löwdin's projections of the states", "program": "our DFT code", "known_error": "In our tests on 61 crystals, our DFT code and VASP agreed within 0.05 eV on a centre and 1 point on a share nine times in ten, but another choice of orbitals often changes a share by 10 to 60% of itself, and typically moves a centre by 0.1 eV, or by 0.3 for an early metal's d and 0.7 for a metal's p."}, "notes": ["Our DFT code projects the states on free atoms' orbitals, made orthogonal by Löwdin's method, and our own script averages over energy, so counts and shares are approximate.", "A shell's centre is the mean energy of the middle 80% of its filled states, over all its element's atoms, and its marks are the means around their 10% and 90% points. Its count includes its share of the bonds, so a formally empty shell has one too.", "In our tests against measurement (in arXiv:1505.05245 and arXiv:2007.11150), r²SCAN put the d states of Zn and Cd 1.6 to 3.2 eV too high.", "Energies are from the Fermi level, and states are counted down to −17 eV. A shell may have gaps between its marks, so its centre is a mean and needn't be a level. Weight in a distant band can pull a mark far out, and the centre too.", "Densities of states are of both spins, and are converged to about 5%, except beside narrow peaks and in dips. Those at the Fermi level are averaged over about 0.1 eV, so beside a steep edge they take in its tail.", "The empty d shell of Ca is projected on for the shares, and not for the counts.", "The d shell of Ca is wide enough to take in part of the neighbours' states, so its weight at the Fermi level can be too high."], "caution": "Some of these results are doubtful; see the notes after them.", "structure": {"cell": {"a": 8.308, "c": 4.525}, "sites": [["Ca", "2a", 0, 0, 0], ["Mg", "8i", 0.1589, 0.5925, 0], ["Zn", "4f", 0.2819, 0.2819, 0]], "relaxed_in": "r²SCAN", "starting_structure": "a calculated one from the Alexandria database"}, "values": {"filled_shells": {"Zn 3d": {"electrons_per_atom": 10.0, "centre_eV": -7.45, "lower_mark_eV": -7.5, "upper_mark_eV": -7.4}}, "states_at_the_fermi_level_per_eV_per_atom": 0.55, "mean_states_per_eV_per_atom_in_ranges_from_the_fermi_level": {"−1.5 to 0 eV": 0.42, "−0.3 to 0 eV": 0.42, "0 to 0.3 eV": 0.48, "0 to 1.5 eV": 0.44}, "shares_at_the_fermi_level_percent": {"Ca 3d": 23, "the rest": 77}, "states_at_the_fermi_level_per_eV_per_atom_of_its_element": {"Ca 3d": 0.88, "Zn 3d": 0.004}}, "ground_state": {"method": "r²SCAN", "program": "our DFT code", "energy_above_hull_meV_per_atom": 17, "magnetic_order": "none"}, "notes_on_the_results": {"notes": ["Within 1.5 eV of the Fermi level the density of states, per eV and atom and averaged over about 0.1 eV, is highest (0.58) at +0.05 eV. Within 1.5 eV of the Fermi level it is lowest (0.33) at +0.30 eV.", "The rest of the states lies in shells that aren't named, such as most elements' outer s, or in no orbital, as between the atoms. At the Fermi level it is so large that the named shells are a poor description. Most metals' empty p shells aren't projected on, so their neighbours' counts and shares take in part of that weight."]}, "run_times": {"this_property": ["Our DFT code, r²SCAN single point with density of states, 2 runs (14 atoms, 200 k-points, 960-point k-mesh for the density of states): 21 to 27 s each on 16 vCPUs (AMD EPYC).", "Of these, the runs added for the analysis of the shells (methods run: r²SCAN) used 7.2 vCPU-minutes.", "Of these, the runs added for the analysis of the Fermi level (methods run: r²SCAN) used 5.6 vCPU-minutes.", "A calculation may also rest on runs that weren't added for it."]}}